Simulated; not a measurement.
{"formula": "NiAu3", "space_group": "P4/mmm", "property": "Mössbauer parameters", "of": {"nucleus": "197Au"}, "method": {"name": "r²SCAN", "program": "dft", "known_error": "Those of linear gold(I) were 11 to 38% too small, and those of square-planar gold(III) up to 1.9 mm/s off, most of all where the measured one is near zero. These runs use the DFT code's usual PAW data, as the ground state did."}, "notes": ["The hyperfine field rests on the calculated magnetic order, leaves out its orbital and dipolar parts, which can be as large, and isn't given as a value. It has hardly been tested at this nucleus, and may be several times off.", "Spin–orbit coupling is left out, which can move the gradients at and beside Au. In our tests it moved some heavy elements' by next to nothing, and Bi's in Bi₂Se₃ by over half.", "The gradients are those of the magnetic state, whose order, uneven filling of the orbitals or slight distortion can give a site a gradient or an asymmetry that the structure's symmetry forbids."], "caution": "Some of these results are doubtful; see the notes after them.", "structure": {"cell": {"a": 2.933, "c": 7.307}, "sites": [["Ni", "1a", 0, 0, 0], ["Au", "1b", 0, 0, 0.5], ["Au", "2h", 0.5, 0.5, 0.2206]], "relaxed_in": "r²SCAN", "starting_structure": "a calculated one from the Alexandria database"}, "values": {"sites": {"Au1": {"isomer_shift_mm_per_s": null, "quadrupole_splitting_mm_per_s": 0.03, "contact_hyperfine_field_T": null}, "Au2": {"isomer_shift_mm_per_s": null, "quadrupole_splitting_mm_per_s": -0.03, "contact_hyperfine_field_T": null}}}, "ground_state": {"method": "r²SCAN", "program": "dft", "energy_above_hull_meV_per_atom": 54, "magnetic_order": "antiferromagnetic"}, "notes_on_the_results": {"notes": ["The parameters are for atoms at rest. Velocities are for the γ ray of 77.3 keV. The splitting has the sign of eQVzz, for the ground level's tabulated quadrupole moment Q of +547 mb (Stone, IAEA, INDC(NDS)-0833, 2021). A site's number counts its element's sites in the structure's order.", "At Au1 the isomer shift comes out as −0.66 mm/s.", "At Au1, a coarser mesh of k-points changes the quadrupole splitting by 0.01 mm/s.", "So its gradient, in 10²¹ V/m², isn't given as a value: Vzz = +0.31 along c and η = 0.", "At Au1 the calculation gives a contact hyperfine field of zero.", "At Au2 the isomer shift comes out as +0.94 mm/s.", "At Au2, a coarser mesh of k-points changes the quadrupole splitting by 0.01 mm/s.", "So its gradient, in 10²¹ V/m², isn't given as a value: Vzz = −0.24 along c and η = 0.", "At Au2 the calculation gives a contact hyperfine field of zero.", "By Löwdin's projections in the DFT code, Au1's d orbitals hold 9.78 electrons, and dxy + dx²−y² − (dxz + dyz)/2 − dz² is 0.00, with z along the axis of Vzz; Au2's d orbitals hold 9.74 electrons, and dxy + dx²−y² − (dxz + dyz)/2 − dz² is 0.00, with z along the axis of Vzz. These counts move charge from anions to cations, so they compare only between sites with like neighbours, and to about 0.03 electron. A positive imbalance makes Vzz more positive, but uneven p orbitals, which aren't counted, often outweigh it.", "The isomer shift is against a source in Pt, from the density at the nucleus by a straight line that is fitted to the measured shifts of 12 sites. It misses those by nearly a fifth of their range, so the shift isn't given as a value.", "The remaining notes are on the crystal's structure and ground state.", "Learned potentials relaxed some other structures of this formula and put them higher, and DFT didn't calculate them, so one may still be lower.", "Only some starts reach its moments, and DFT often gives such a metal moments that the real one lacks, so this one's may not be real."]}, "run_times": {"this_property": ["r²SCAN single point with electric field gradients (8 atoms, 3,087 k-points, spin-polarised): 81 s on 16 vCPUs (Intel Xeon).", "r²SCAN single point with electric field gradients on a coarser k-mesh as a check (8 atoms, 1,728 k-points, spin-polarised): 1.8 min on 4 vCPUs (Intel Xeon).", "r²SCAN single point (8 atoms, 1,728 k-points, spin-polarised): 37 s on 16 vCPUs (AMD EPYC).", "Together these used 39 vCPU-minutes."]}}